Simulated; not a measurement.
{"material": "AlN with Sc on 27.1% of the cation sites, as a (0001) film at +1% biaxial strain", "series": ["AlN with n Sc on cation sites, in a cell of 48 formula units, as a film at +1% strain: the number n changes", "AlN with 13 Sc on cation sites, in a cell of 48 formula units, as a film: the strain changes"], "method": "Plane-wave PAW DFT in our DFT code, with static nuclei, in a neutral periodic cell of 48 formula units, Al35Sc13N48. Structures were searched with the learned potential PET-MAD, which also proposed the steps, and relaxed on r²SCAN+rVV10's forces at the k-point (¼, ¼, ¼). Values in r²SCAN, PBEsol and LDA are each relaxed again in that functional, on its own lattice, and HSE06's are single points on the r²SCAN+rVV10 structures. Energies, gaps and charges are taken on four k-points that include Γ, after a search for lower electronic states, which also tries spin in the main method, and in the others if the gap is narrow. A gap is between the last filled and the first empty level there, a defect's included. The smooth cutoff is centred at 570 eV, or 510 eV in HSE06. The film is a bulk cell with no surfaces, whose plane is held at this strain from the same composition's stress-free wurtzite phase (positive is tensile). Its height is free. The cations are in one fixed quasi-random arrangement. Coordinations are Hoppe's effective ones, with their weighted bond lengths. The dopants' and vacancies' sites aren't searched again in the reversed state, so it can differ in energy. Uniform reversal is a climbing elastic band on which the columns of atoms along c are held in step. The atoms are otherwise free. A barrier is its top over the starting state. That top wasn't tested for a second unstable direction, so a lower way may lie beside it. The polarisation is half the charge that a reversal moves along c, by Berry phases. Those phases, and the images' and the reversed state's energies, are at (¼, ¼, ¼). The steepest slope is the field along c at which the band's own path would run downhill throughout. Nothing is relaxed in a field, so it only estimates the intrinsic coercive field. Real films switch by nuclei and moving walls, at lower fields. The free path holds no atoms, and its barrier depends on the cell's size. It was searched with PET-MAD, on which its way between the saddles rests. The other methods have only the saddle that is highest in the main one.", "known_errors": ["The checks against measurements give mean differences, for r²SCAN+rVV10 unless another method is named. Our marks were set beforehand. A value's is in brackets, and changes between compositions or stresses have to be within 50% of their size, with 80% going the right way.", "The polarisation, against the remanent one of AlScN, AlBN, AlYN, AlGdN, GaScN and ZnMgO films: 7% off on 15 values (mark 10%); the changes are 37% off; 6 of 6 go the right way. This met our marks.", "The steepest slope of a uniform reversal's energy against its polarisation, in stress-free cells, against alloy films' coercive fields: 4.0 times as large on 9 values (mark 50%). This missed our marks. In clamped AlScN it's 6 times. Films switch by nuclei and moving walls.", "That slope's relative changes, against those of coercive fields: the changes are 39% off; 12 of 14 go the right way. This met our marks.", "Barriers have no measured values. Other dopants weren't checked, nor the effects of vacancies.", "VASP's r²SCAN+rVV10 differs by 1% on 6 barriers (of 228 meV per formula unit on average).", "In undoped crystals, on 24 barriers (of 409 meV per formula unit on average), the differences from the RPA are 3% for r²SCAN+rVV10, 4% for r²SCAN, 8% for PBEsol, 4% for LDA and 2% for HSE06.", "The free path is searched twice, the second time harder, and the lower sound one is kept. ", "Our DFT code warns that the Berry phases' mesh is coarse, but 2×2×4 k-points changed 7 polarisations by 0.2% at most.", "Another quasi-random arrangement of the dopants changed 12 uniform barriers by 4% on average, and 19 meV per formula unit at most."], "starting_state": {"r²SCAN+rVV10": {"a_A": 3.261, "c_A": 4.951, "c_over_a": 1.518, "mean_u": 0.3963, "least_and_most_buckling_of_a_column_A": [0.3, 0.59], "volume_per_cation_site_A3": 22.79, "by_element": {"Al": {"coordination": 4.0, "bond_A": 1.91, "bader_charge_e": 2.49}, "Sc": {"coordination": 4.0, "bond_A": 2.081, "bader_charge_e": 1.89}, "N": {"coordination": 3.8, "bond_A": 1.941, "bader_charge_e": -2.33}}, "mean_stress_in_the_plane_GPa": 3.2}, "gap_eV": {"r²SCAN+rVV10": 3.69, "HSE06": 4.57}}, "uniform_reversal": {"by the layered hexagonal structure": {"motion": "Each buckled layer flattens, and buckles the other way.", "barrier_meV_per_formula_unit": {"r²SCAN+rVV10": 206.5, "r²SCAN": 216.9, "PBEsol": 166.7, "LDA": 160.2, "HSE06": 205.4}, "polarisation_uC_per_cm2": {"r²SCAN+rVV10": 109.7, "r²SCAN": 110.3, "PBEsol": 107.7, "LDA": 108.2}, "steepest_slope_as_a_field_there_and_back_MV_per_cm": {"r²SCAN+rVV10": [21.7, 21.3], "r²SCAN": [22.5, 22.0], "PBEsol": [18.1, 17.8], "LDA": [18.0, 17.6]}, "reversed_state's_energy_meV_per_formula_unit": {"r²SCAN+rVV10": 2.9, "r²SCAN": 2.9, "PBEsol": 2.6, "LDA": 2.7}, "r²SCAN+rVV10": {"anions'_mean_travel_against_the_cations_A": 1.027, "effective_charge_of_an_anion_over_that_travel_e": -3.04, "images": {"charge_switched_uC_per_cm2": [0.0, 7.7, 18.2, 31.9, 50.2, 77.2, 109.6, 141.4, 168.0, 186.9, 200.9, 211.5, 219.4], "energy_meV_per_formula_unit": [0.0, 10.2, 39.3, 81.8, 131.4, 183.4, 206.2, 184.4, 134.3, 84.1, 41.9, 12.9, 2.9], "largest_force_left_eV_per_A": 0.03}}, "top": {"r²SCAN+rVV10": {"a_A": 3.261, "c_A": 4.422, "c_over_a": 1.356, "mean_u": 0.5, "least_and_most_buckling_of_a_column_A": [-0.01, 0.01], "volume_per_cation_site_A3": 20.36, "by_element": {"Al": {"coordination": 3.8, "bond_A": 1.879, "bader_charge_e": 2.52}, "Sc": {"coordination": 4.5, "bond_A": 2.05, "bader_charge_e": 1.85}, "N": {"coordination": 3.8, "bond_A": 1.915, "bader_charge_e": -2.34}}, "mean_stress_in_the_plane_GPa": -21.7}, "gap_eV": {"r²SCAN+rVV10": 1.99, "HSE06": 2.78}}}}, "lowest_free_path_found": {"search": "PET-MAD relaxed 10 paths, towards 1 reversed state. The one that was kept, by its r²SCAN+rVV10 top, began as the route by the layered hexagonal structure, taken by single columns. It has 21 high summits in PET-MAD, of which r²SCAN+rVV10 refined 2.", "barrier_meV_per_formula_unit": {"r²SCAN+rVV10": 65.8, "r²SCAN": 64.1, "PBEsol": 62.0, "LDA": 63.4, "HSE06": 63.3}, "r²SCAN+rVV10": {"barrier_eV_per_cell": 3.16, "barrier_over_the_lowest_uniform_one": 0.32, "columns_at_the_top": {"under a fifth of the way": 16, "on their way": 1, "over four fifths of the way": 7}}, "top": {"r²SCAN+rVV10": {"a_A": 3.261, "c_A": 4.959, "c_over_a": 1.521, "mean_u": 0.4599, "least_and_most_buckling_of_a_column_A": [-0.61, 0.59], "volume_per_cation_site_A3": 22.83, "by_element": {"Al": {"coordination": 3.9, "bond_A": 1.901, "bader_charge_e": 2.5}, "Sc": {"coordination": 4.0, "bond_A": 2.079, "bader_charge_e": 1.89}, "N": {"coordination": 3.8, "bond_A": 1.932, "bader_charge_e": -2.33}}, "mean_stress_in_the_plane_GPa": 0.6}, "gap_eV": {"r²SCAN+rVV10": 3.16, "HSE06": 4.02}}}, "changes": {"from": "AlN with Sc on 27.1% of the cation sites, as a (0001) film at 0% biaxial strain", "the barrier to uniform reversal by the layered hexagonal structure, in meV per formula unit": {"r²SCAN+rVV10": -67.1, "r²SCAN": -66.4, "PBEsol": -64.4, "LDA": -66.3, "HSE06": -66.2, "methods_agree_on_the_sign": "yes"}, "the barrier on the lowest free path found, in meV per formula unit": {"r²SCAN+rVV10": -8.9, "r²SCAN": -7.6, "PBEsol": -9.8, "LDA": -11.3, "HSE06": -7.6, "methods_agree_on_the_sign": "yes"}, "the polarisation that reverses by the layered hexagonal structure, in μC/cm²": {"r²SCAN+rVV10": -6.4, "r²SCAN": -6.2, "PBEsol": -7.0, "LDA": -7.4, "methods_agree_on_the_sign": "yes"}}, "r²SCAN+rVV10_structure_at_the_top_by_the_layered_hexagonal_structure": {"cell_A": [[9.782, 0.0, 0.0], [0.0, 11.296, 0.0], [0.0, 0.0, 8.845]], "fractional_positions": {"Al": "0.9995 0.0130 0.9743; 0.1579 0.2541 0.9751; 0.9989 0.1659 0.2299; 0.1637 0.4130 0.2246; 0.9959 0.0031 0.4737; 0.1577 0.2508 0.4727; 0.9936 0.1688 0.7180; 0.1560 0.4162 0.7223; 0.0008 0.4952 0.9713; 0.0018 0.6686 0.2306; 0.1605 0.9217 0.2279; 0.9964 0.5008 0.4759; 0.1596 0.7528 0.4743; 0.9955 0.6652 0.7166; 0.1580 0.9193 0.7201; 0.3279 0.1704 0.2262; 0.4999 0.4093 0.2277; 0.5048 0.2463 0.4736; 0.3309 0.4946 0.9739; 0.5020 0.7422 0.9701; 0.5026 0.9200 0.2281; 0.5055 0.7503 0.4783; 0.5066 0.9146 0.7203; 0.8377 0.2523 0.9718; 0.6691 0.1628 0.2315; 0.6722 0.9986 0.4746; 0.8326 0.2492 0.4760; 0.6740 0.1632 0.7184; 0.8379 0.4159 0.7213; 0.6701 0.4991 0.9722; 0.8389 0.9210 0.2296; 0.6727 0.4992 0.4762; 0.8360 0.7528 0.4747; 0.6750 0.6685 0.7202; 0.8382 0.9190 0.7178", "Sc": "0.1609 0.7519 0.9736; 0.3318 0.9978 0.9756; 0.5031 0.2506 0.9793; 0.3337 0.9976 0.4730; 0.3256 0.1694 0.7227; 0.5080 0.4169 0.7228; 0.3316 0.6650 0.2247; 0.3297 0.4926 0.4726; 0.3317 0.6697 0.7223; 0.6711 0.9991 0.9739; 0.8372 0.4134 0.2254; 0.8356 0.7515 0.9719; 0.6682 0.6675 0.2277", "N": "0.0000 0.0051 0.2284; 0.1607 0.2493 0.2266; 0.9966 0.1662 0.4744; 0.1496 0.4111 0.4721; 0.9983 0.0062 0.7195; 0.1477 0.2565 0.7217; 0.9980 0.1732 0.9737; 0.1641 0.4159 0.9750; 0.0122 0.5077 0.2260; 0.1564 0.7594 0.2281; 0.9982 0.6650 0.4758; 0.1519 0.9146 0.4732; 0.9978 0.5018 0.7211; 0.1505 0.7570 0.7197; 0.9984 0.6522 0.9719; 0.1514 0.9264 0.9745; 0.3328 0.0022 0.2264; 0.5009 0.2435 0.2304; 0.3296 0.1800 0.4715; 0.5151 0.4097 0.4738; 0.3330 0.9865 0.7221; 0.5123 0.2402 0.7215; 0.3184 0.1750 0.9776; 0.5020 0.4263 0.9755; 0.3330 0.4825 0.2235; 0.4990 0.7612 0.2296; 0.3314 0.6769 0.4749; 0.5144 0.9126 0.4760; 0.3205 0.4911 0.7237; 0.5151 0.7520 0.7183; 0.3406 0.6585 0.9735; 0.5018 0.9010 0.9723; 0.6691 0.9987 0.2298; 0.8334 0.2378 0.2302; 0.6691 0.1632 0.4737; 0.8349 0.4152 0.4773; 0.6716 0.9991 0.7189; 0.8320 0.2514 0.7176; 0.6816 0.1724 0.9758; 0.8356 0.4151 0.9697; 0.6570 0.4920 0.2253; 0.8461 0.7585 0.2304; 0.6713 0.6651 0.4768; 0.8356 0.9177 0.4745; 0.6842 0.5073 0.7228; 0.8360 0.7543 0.7168; 0.6606 0.6597 0.9709; 0.8494 0.9249 0.9733"}}, "run_times": ["one route's r²SCAN+rVV10 relaxations and elastic bands in our DFT code, with starts and steps from PET-MAD (96 atoms): 640 s on 4 vCPUs (AMD EPYC).", "a search for paths with PET-MAD, and its r²SCAN+rVV10 saddles in our DFT code, 2 runs (96 atoms): 2,319 to 4,961 s each on 16 vCPUs (AMD EPYC).", "r²SCAN+rVV10 single points in our DFT code, with a search for lower electronic states and Bader charges (96 atoms): 293 s on 16 vCPUs (AMD EPYC).", "the phases, bands and saddle relaxed again in r²SCAN, in our DFT code, with steps from PET-MAD (96 atoms): 290 s on 8 vCPUs (AMD EPYC).", "r²SCAN single points in our DFT code, with a search for lower electronic states (96 atoms): 110 s on 16 vCPUs (AMD EPYC).", "the phases, bands and saddle relaxed again in PBEsol, in our DFT code, with steps from PET-MAD (96 atoms): 357 s on 8 vCPUs (AMD EPYC).", "PBEsol single points in our DFT code, with a search for lower electronic states (96 atoms): 28 s on 16 vCPUs (AMD EPYC).", "the phases, bands and saddle relaxed again in LDA, in our DFT code, with steps from PET-MAD (96 atoms): 218 s on 8 vCPUs (AMD EPYC).", "LDA single points in our DFT code, with a search for lower electronic states (96 atoms): 33 s on 16 vCPUs (AMD EPYC).", "HSE06 single points in our DFT code, with a search for lower electronic states (96 atoms): 29 s on one H200.", "r²SCAN+rVV10 single points in our DFT code, with a search for lower electronic states and Berry phases (96 atoms): 291 s on 8 vCPUs (AMD EPYC).", "r²SCAN single points in our DFT code, with a search for lower electronic states and Berry phases (96 atoms): 257 s on 16 vCPUs (Intel Xeon).", "PBEsol single points in our DFT code, with a search for lower electronic states and Berry phases (96 atoms): 76 s on 16 vCPUs (AMD EPYC).", "LDA single points in our DFT code, with a search for lower electronic states and Berry phases (96 atoms): 69 s on 16 vCPUs (AMD EPYC)."]}